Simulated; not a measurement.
{"pair": "Rb–Ba", "atomic_numbers": [37, 56], "series": ["Short-range repulsion between Rb and another atom", "Short-range repulsion between Ba and another atom"], "about": "The energy of two neutral atoms as they're pushed together, over that of the separate atoms in the same method. It sets how an ion scatters and slows in plasma etching, sputtering and implantation. Each value is that of the lowest electronic state found with the nuclei at rest. A real collision can be too fast to stay in that state, and can eject electrons, and in a solid the neighbours change the last few eV.", "method": "All-electron calculations in PySCF, spin-unrestricted, with scalar relativity (spin-free X2C), Gaussian nuclei, density fitting and no spin–orbit coupling. The basis is Dyall's uncontracted all-electron triple-zeta one, to which we added even-tempered diffuse functions, and d and f functions in its gaps. It has no counterpoise correction. Of the functionals, r²SCAN is the main one, and only ωB97M-V has a term for dispersion.", "search": "At each distance r²SCAN searched the spins and the numbers of filled σ, π, δ and φ orbitals, in the like double-zeta basis, with real orbitals and the symmetry C2v. It moved one electron at a time, tried the neighbouring distances' configurations and orbitals, and tried opposite spins on the two atoms. The other methods ranked up to twelve of its configurations within 2 eV of its lowest, in that basis. Its own lowest few and each of theirs were then run in the triple-zeta basis, where each method gives its lowest. They all start from r²SCAN's orbitals, so they can miss a state that it puts higher or lacks, as where Hartree–Fock would part the two spins further, or slide into another of the same symmetry. No solution's stability was tested, so one may be a saddle point, and too high. For each free atom, up to eight within 2 eV were run in every method. A d-block atom was also run from every high-spin filling of its s and d orbitals, and of their hybrids. Under about 100 eV, Hartree–Fock then made a like search of its own for the pair, and gives the lower of its two results. MP2 and CCSD(T) weren't run on that search's states.", "correlated_methods": "CCSD(T) is unrestricted MP2 in the triple-zeta basis, plus the difference between CCSD(T) and MP2 in the double-zeta one, without its highest empty orbitals. For the pair it's the lowest over the configurations that are lowest in r²SCAN, ωB97M-V or MP2. A run with an amplitude over 0.6 has broken down, and isn't counted, for the pair or for an atom. CCSD(T) also needs the same Hartree–Fock determinant in both bases. So under 100 eV it isn't given where a jump in the difference between their MP2 correlation energies suggests otherwise, as at about 0.2% of points. MP2 and CCSD(T) correlate the outer 19 of the 93 electrons, and are given only at distances where a gap still lies between those and the rest. In MP2 tests of four heavy pairs that freeze shallow shells, that raised the repulsion by up to 4% at 20 to 110 eV, and by up to 16% at a few eV.", "formulas": "ZBL, Kr–C and Molière aren't calculations of this pair. They're the general screened Coulomb formulas that simulators of sputtering and implantation use, with the last two on Firsov's screening length, as in SDTrimSP's manual (Mutzke et al., report IPP 2019-02).", "numerical_checks": "A sample of 89 pairs was searched again, about twice as widely. Atoms with open d shells are the hardest to search, and there is one such atom in 39 of those pairs, and two in 14. Of the sample's 1845 distances, the second search was over 0.05 eV lower at 5 (at worst by 0.08 eV, for Mg–La at 2.2 Å, or 4% of its energy of 2.11 eV), and the first at 4 (at worst by 0.12 eV, for Br–Zr at 2 Å, or 7.1% of its energy of -1.67 eV). At 24 test geometries of 12 pairs, a much finer grid, exact integrals on the same density, and dropping fewer nearly dependent functions each moved r²SCAN's repulsion by at most 0.004 eV, and at most 0.7%.", "lab_check": "This sort of pair hasn't been checked against measurements, which we have only for pairs of noble gases. Pairs of noble gases missed our check against 26 curves of 14 pairs, which were fitted to the scattering of fast beams between 1954 and 1974, and mostly come from one review (Leonas, Sov. Phys. Usp. 15, 266 (1973)). At the middles of those curves, from 0.4 to 78 eV, r²SCAN's closest approach is off by a mean 5.4% (the mark was 5%, the signed mean is +3.7% and the worst 13%), CCSD(T)'s by 5.4% and the ZBL formula's by 9.7%. In its changes between pairs, of a mean 0.61 Å, r²SCAN is off by 21% (the mark was a third), with the right sign in 219 of the 222 over 0.1 Å.", "doubts": ["Some of these results are doubtful; see the notes after them."], "free_atoms_in_r²SCAN": {"Rb": {"spin": 1, "highest_filled_level_eV": -2.49}, "Ba": {"spin": 0, "highest_filled_level_eV": -3.21}}, "energies_eV": [{"distance_Å": 0.35, "r²SCAN": 8051.9, "LDA": 8029.3, "PBE0": 8048.1, "ωB97M-V": 8053.8, "Hartree–Fock": 8071.6, "ZBL": 8226.1, "Kr–C": 7701.7, "Molière": 8624.7}, {"distance_Å": 0.4, "r²SCAN": 5510.7, "LDA": 5492.3, "PBE0": 5508.6, "ωB97M-V": 5513.3, "Hartree–Fock": 5530.1, "MP2": 5523.9, "CCSD(T)": 5525.4, "ZBL": 5689.0, "Kr–C": 5298.3, "Molière": 6202.3}, {"distance_Å": 0.45, "r²SCAN": 3928.5, "LDA": 3912.5, "PBE0": 3927.1, "ωB97M-V": 3930.9, "Hartree–Fock": 3948.0, "MP2": 3941.6, "CCSD(T)": 3942.7, "ZBL": 4044.9, "Kr–C": 3741.5, "Molière": 4557.6}, {"distance_Å": 0.5, "r²SCAN": 2908.5, "LDA": 2894.4, "PBE0": 2907.8, "ωB97M-V": 2911.1, "Hartree–Fock": 2928.7, "MP2": 2922.0, "CCSD(T)": 2922.8, "ZBL": 2941.3, "Kr–C": 2700.0, "Molière": 3402.5}, {"distance_Å": 0.6, "r²SCAN": 1695.7, "LDA": 1685.1, "PBE0": 1695.2, "ωB97M-V": 1698.2, "Hartree–Fock": 1712.3, "MP2": 1706.0, "CCSD(T)": 1706.8, "ZBL": 1639.0, "Kr–C": 1481.1, "Molière": 1961.2}, {"distance_Å": 0.7, "r²SCAN": 1005.8, "LDA": 996.8, "PBE0": 1005.7, "ωB97M-V": 1008.1, "Hartree–Fock": 1021.7, "MP2": 1014.9, "CCSD(T)": 1015.9, "ZBL": 962.6, "Kr–C": 856.6, "Molière": 1166.1}, {"distance_Å": 0.8, "r²SCAN": 613.4, "LDA": 606.6, "PBE0": 613.7, "ωB97M-V": 615.6, "Hartree–Fock": 626.6, "MP2": 620.4, "CCSD(T)": 621.4, "ZBL": 587.9, "Kr–C": 515.0, "Molière": 708.5}, {"distance_Å": 0.9, "r²SCAN": 396.3, "LDA": 391.0, "PBE0": 396.8, "ωB97M-V": 398.4, "Hartree–Fock": 408.0, "MP2": 402.3, "CCSD(T)": 403.3, "ZBL": 370.2, "Kr–C": 318.5, "Molière": 437.5}, {"distance_Å": 1.0, "r²SCAN": 268.9, "LDA": 264.4, "PBE0": 269.4, "ωB97M-V": 270.9, "Hartree–Fock": 279.3, "MP2": 274.1, "CCSD(T)": 275.0, "ZBL": 239.2, "Kr–C": 201.1, "Molière": 273.5}, {"distance_Å": 1.1, "r²SCAN": 188.0, "LDA": 184.0, "PBE0": 188.3, "ωB97M-V": 189.7, "Hartree–Fock": 197.4, "MP2": 192.4, "CCSD(T)": 193.2, "ZBL": 158.1, "Kr–C": 129.1, "Molière": 172.7}, {"distance_Å": 1.2, "r²SCAN": 133.6, "LDA": 130.0, "PBE0": 133.8, "ωB97M-V": 135.0, "Hartree–Fock": 141.6, "MP2": 137.1, "CCSD(T)": 137.9, "ZBL": 106.5, "Kr–C": 83.81, "Molière": 110.0}, {"distance_Å": 1.3, "r²SCAN": 95.34, "LDA": 92.39, "PBE0": 95.65, "ωB97M-V": 96.8, "Hartree–Fock": 102.6, "MP2": 98.2, "CCSD(T)": 98.92, "ZBL": 73.11, "Kr–C": 54.95, "Molière": 70.55}, {"distance_Å": 1.4, "r²SCAN": 68.5, "LDA": 66.13, "PBE0": 68.76, "ωB97M-V": 69.97, "Hartree–Fock": 74.83, "MP2": 71.04, "CCSD(T)": 71.61, "ZBL": 51.0, "Kr–C": 36.3, "Molière": 45.51}, {"distance_Å": 1.5, "r²SCAN": 49.62, "LDA": 47.68, "PBE0": 49.92, "ωB97M-V": 50.95, "Hartree–Fock": 55.1, "MP2": 51.81, "CCSD(T)": 52.24, "ZBL": 36.12, "Kr–C": 24.13, "Molière": 29.51}, {"distance_Å": 1.6, "r²SCAN": 36.11, "LDA": 34.28, "PBE0": 36.26, "ωB97M-V": 37.07, "Hartree–Fock": 40.95, "MP2": 37.69, "CCSD(T)": 38.09, "ZBL": 25.93, "Kr–C": 16.12, "Molière": 19.22}, {"distance_Å": 1.8, "r²SCAN": 19.41, "LDA": 18.12, "PBE0": 19.57, "ωB97M-V": 20.2, "Hartree–Fock": 23.12, "MP2": 20.61, "CCSD(T)": 20.88, "ZBL": 13.85, "Kr–C": 7.285, "Molière": 8.246}, {"distance_Å": 2.0, "r²SCAN": 10.71, "LDA": 9.749, "PBE0": 10.86, "ωB97M-V": 11.34, "Hartree–Fock": 13.58, "MP2": 11.71, "CCSD(T)": 11.83, "ZBL": 7.695, "Kr–C": 3.336, "Molière": 3.582}, {"distance_Å": 2.2, "r²SCAN": 5.935, "LDA": 5.254, "PBE0": 6.071, "ωB97M-V": 6.43, "Hartree–Fock": 8.184, "MP2": 6.725, "CCSD(T)": 6.832, "ZBL": 4.407, "Kr–C": 1.544, "Molière": 1.572}, {"distance_Å": 2.4, "r²SCAN": 3.32, "LDA": 2.898, "PBE0": 3.503, "ωB97M-V": 3.778, "Hartree–Fock": 5.099, "MP2": 4.2, "CCSD(T)": 4.115, "ZBL": 2.582, "Kr–C": 0.72, "Molière": 0.695}, {"distance_Å": 2.6, "r²SCAN": 1.91, "LDA": 1.668, "PBE0": 2.124, "ωB97M-V": 2.358, "Hartree–Fock": 3.305, "MP2": 2.866, "CCSD(T)": 2.639, "ZBL": 1.54, "Kr–C": 0.339, "Molière": 0.31}, {"distance_Å": 2.8, "r²SCAN": 1.128, "LDA": 1.002, "PBE0": 1.355, "ωB97M-V": 1.579, "Hartree–Fock": 2.243, "MP2": 2.071, "CCSD(T)": 1.809, "ZBL": 0.931, "Kr–C": 0.16, "Molière": 0.139}, {"distance_Å": 3.0, "r²SCAN": 0.66, "LDA": 0.606, "PBE0": 0.886, "ωB97M-V": 1.125, "Hartree–Fock": 1.582, "MP2": 1.575, "CCSD(T)": 1.308, "ZBL": 0.568, "Kr–C": 0.076, "Molière": 0.063}, {"distance_Å": 3.25, "r²SCAN": 0.299, "LDA": 0.302, "PBE0": 0.513, "ωB97M-V": 0.783, "Hartree–Fock": 1.055, "MP2": 1.093, "CCSD(T)": 0.916, "ZBL": 0.31, "Kr–C": 0.03, "Molière": 0.023}, {"distance_Å": 3.5, "r²SCAN": 0.087, "LDA": 0.089, "PBE0": 0.287, "ωB97M-V": 0.46, "Hartree–Fock": 0.715, "MP2": 0.655, "CCSD(T)": 0.551, "ZBL": 0.17, "Kr–C": 0.012, "Molière": 0.009}, {"distance_Å": 3.75, "r²SCAN": -0.024, "LDA": -0.141, "PBE0": 0.103, "ωB97M-V": 0.169, "Hartree–Fock": 0.497, "MP2": 0.353, "CCSD(T)": 0.255, "ZBL": 0.094, "Kr–C": 0.005, "Molière": 0.003}, {"distance_Å": 4.0, "r²SCAN": -0.122, "LDA": -0.274, "PBE0": -0.081, "ωB97M-V": -0.008, "Hartree–Fock": 0.35, "MP2": 0.175, "CCSD(T)": 0.065, "ZBL": 0.053, "Kr–C": 0.002, "Molière": 0.001}], "closest_approach": {"about": "The turning point of a head-on collision with that energy in the centre-of-mass frame, by interpolating each method's energies.", "values": [{"energy_eV": 1, "distance_Å": {"r²SCAN": 2.846, "LDA": 2.801, "PBE0": 2.943, "ωB97M-V": 3.081, "Hartree–Fock": 3.284, "MP2": 3.3, "CCSD(T)": 3.194, "ZBL": 2.771, "Kr–C": 2.314, "Molière": 2.311}, "formulas'_errors_in_%_of_r²SCAN's_distance": {"ZBL": -2.6, "Kr–C": -18.7, "Molière": -18.8}, "of_the_methods_but_Hartree–Fock": {"spread_in_%_of_r²SCAN's_distance": 17.5, "against_ZBL": "all stop the atoms farther apart"}}, {"energy_eV": 3, "distance_Å": {"r²SCAN": 2.436, "LDA": 2.388, "PBE0": 2.46, "ωB97M-V": 2.494, "Hartree–Fock": 2.648, "MP2": 2.574, "CCSD(T)": 2.539, "ZBL": 2.343, "Kr–C": 2.027, "Molière": 2.043}, "formulas'_errors_in_%_of_r²SCAN's_distance": {"ZBL": -3.8, "Kr–C": -16.8, "Molière": -16.1}, "of_the_methods_but_Hartree–Fock": {"spread_in_%_of_r²SCAN's_distance": 7.6, "against_ZBL": "all stop the atoms farther apart"}}, {"energy_eV": 10, "distance_Å": {"r²SCAN": 2.023, "LDA": 1.992, "PBE0": 2.028, "ωB97M-V": 2.044, "Hartree–Fock": 2.119, "MP2": 2.056, "CCSD(T)": 2.06, "ZBL": 1.909, "Kr–C": 1.72, "Molière": 1.754}, "formulas'_errors_in_%_of_r²SCAN's_distance": {"ZBL": -5.6, "Kr–C": -15.0, "Molière": -13.3}, "of_the_methods_but_Hartree–Fock": {"spread_in_%_of_r²SCAN's_distance": 3.4, "against_ZBL": "all stop the atoms farther apart"}}, {"energy_eV": 30, "distance_Å": {"r²SCAN": 1.659, "LDA": 1.641, "PBE0": 1.66, "ωB97M-V": 1.668, "Hartree–Fock": 1.707, "MP2": 1.674, "CCSD(T)": 1.678, "ZBL": 1.556, "Kr–C": 1.446, "Molière": 1.496}, "formulas'_errors_in_%_of_r²SCAN's_distance": {"ZBL": -6.2, "Kr–C": -12.8, "Molière": -9.8}, "of_the_methods_but_Hartree–Fock": {"spread_in_%_of_r²SCAN's_distance": 2.2, "against_ZBL": "all stop the atoms farther apart"}}, {"energy_eV": 100, "distance_Å": {"r²SCAN": 1.286, "LDA": 1.277, "PBE0": 1.287, "ωB97M-V": 1.29, "Hartree–Fock": 1.308, "MP2": 1.294, "CCSD(T)": 1.297, "ZBL": 1.216, "Kr–C": 1.159, "Molière": 1.221}, "formulas'_errors_in_%_of_r²SCAN's_distance": {"ZBL": -5.4, "Kr–C": -9.9, "Molière": -5.0}, "of_the_methods_but_Hartree–Fock": {"spread_in_%_of_r²SCAN's_distance": 1.6, "against_ZBL": "all stop the atoms farther apart"}}, {"energy_eV": 300, "distance_Å": {"r²SCAN": 0.971, "LDA": 0.967, "PBE0": 0.971, "ωB97M-V": 0.973, "Hartree–Fock": 0.98, "MP2": 0.976, "CCSD(T)": 0.976, "ZBL": 0.948, "Kr–C": 0.913, "Molière": 0.98}, "formulas'_errors_in_%_of_r²SCAN's_distance": {"ZBL": -2.4, "Kr–C": -6.0, "Molière": 1.0}, "of_the_methods_but_Hartree–Fock": {"spread_in_%_of_r²SCAN's_distance": 1.0, "against_ZBL": "all stop the atoms farther apart"}}, {"energy_eV": 1000, "distance_Å": {"r²SCAN": 0.701, "LDA": 0.699, "PBE0": 0.701, "ωB97M-V": 0.702, "Hartree–Fock": 0.704, "MP2": 0.703, "CCSD(T)": 0.703, "ZBL": 0.693, "Kr–C": 0.671, "Molière": 0.73}, "formulas'_errors_in_%_of_r²SCAN's_distance": {"ZBL": -1.2, "Kr–C": -4.3, "Molière": 4.2}, "of_the_methods_but_Hartree–Fock": {"spread_in_%_of_r²SCAN's_distance": 0.5, "against_ZBL": "all stop the atoms farther apart"}}, {"energy_eV": 3000, "distance_Å": {"r²SCAN": 0.4947, "LDA": 0.4939, "PBE0": 0.4946, "ωB97M-V": 0.4948, "Hartree–Fock": 0.4958, "MP2": 0.4955, "CCSD(T)": 0.4955, "ZBL": 0.4968, "Kr–C": 0.4835, "Molière": 0.522}, "formulas'_errors_in_%_of_r²SCAN's_distance": {"ZBL": 0.4, "Kr–C": -2.3, "Molière": 5.6}, "of_the_methods_but_Hartree–Fock": {"spread_in_%_of_r²SCAN's_distance": 0.3, "against_ZBL": "all stop the atoms closer together"}}]}, "momentum_transfer_cross_section": {"about": "The classical scattering integral of 1 − cos θ over the impact area, at that energy in the centre-of-mass frame, by our own quadrature. A calculated curve counts only where it's positive, so the pair's attraction is left out. The nuclear stopping is the energy that the moving atom loses to one at rest, integrated over the impact area, and so is that area times half its loss in a head-on collision. It's for the elements' mean masses, and leaves out electronic stopping.", "values": [{"energy_eV": 100, "area_Å²": {"r²SCAN": 6.09, "LDA": 6.0, "PBE0": 6.1, "ωB97M-V": 6.14, "Hartree–Fock": 6.33, "MP2": 6.17, "CCSD(T)": 6.2, "ZBL": 5.38, "Kr–C": 4.83, "Molière": 5.29}, "formulas'_errors_in_%_of_r²SCAN's_area": {"ZBL": -11.7, "Kr–C": -20.8, "Molière": -13.2}, "nuclear_stopping": {"Rb on Ba": {"energy_in_the_laboratory_eV": 162, "eV_Å²": {"r²SCAN": 468.0, "ZBL": 413.0}}, "Ba on Rb": {"energy_in_the_laboratory_eV": 261, "eV_Å²": {"r²SCAN": 751.0, "ZBL": 663.0}}}}, {"energy_eV": 300, "area_Å²": {"r²SCAN": 3.61, "LDA": 3.58, "PBE0": 3.62, "ωB97M-V": 3.63, "Hartree–Fock": 3.7, "MP2": 3.65, "CCSD(T)": 3.66, "ZBL": 3.33, "Kr–C": 3.08, "Molière": 3.5}, "formulas'_errors_in_%_of_r²SCAN's_area": {"ZBL": -7.7, "Kr–C": -14.7, "Molière": -3.1}, "nuclear_stopping": {"Rb on Ba": {"energy_in_the_laboratory_eV": 487, "eV_Å²": {"r²SCAN": 832.0, "ZBL": 767.0}}, "Ba on Rb": {"energy_in_the_laboratory_eV": 782, "eV_Å²": {"r²SCAN": 1340.0, "ZBL": 1230.0}}}}, {"energy_eV": 1000, "area_Å²": {"r²SCAN": 1.89, "LDA": 1.88, "PBE0": 1.89, "ωB97M-V": 1.89, "Hartree–Fock": 1.91, "MP2": 1.9, "CCSD(T)": 1.9, "ZBL": 1.84, "Kr–C": 1.73, "Molière": 2.03}, "formulas'_errors_in_%_of_r²SCAN's_area": {"ZBL": -2.5, "Kr–C": -8.7, "Molière": 7.5}, "nuclear_stopping": {"Rb on Ba": {"energy_in_the_laboratory_eV": 1622, "eV_Å²": {"r²SCAN": 1450.0, "ZBL": 1410.0}}, "Ba on Rb": {"energy_in_the_laboratory_eV": 2607, "eV_Å²": {"r²SCAN": 2330.0, "ZBL": 2270.0}}}}, {"energy_eV": 3000, "area_Å²": {"r²SCAN": 0.998, "LDA": 0.994, "PBE0": 0.998, "ωB97M-V": 0.999, "Hartree–Fock": 1.0, "MP2": 1.0, "CCSD(T)": 1.0, "ZBL": 0.987, "Kr–C": 0.932, "Molière": 1.1}, "formulas'_errors_in_%_of_r²SCAN's_area": {"ZBL": -1.1, "Kr–C": -6.6, "Molière": 10.5}, "nuclear_stopping": {"Rb on Ba": {"energy_in_the_laboratory_eV": 4867, "eV_Å²": {"r²SCAN": 2300.0, "ZBL": 2270.0}}, "Ba on Rb": {"energy_in_the_laboratory_eV": 7820, "eV_Å²": {"r²SCAN": 3690.0, "ZBL": 3650.0}}}}]}, "electronic_states": {"about": "In r²SCAN. The screening is the energy as a share of the bare nuclei's repulsion. The spin is the excess of electrons with one spin over those with the other, or 2S. Where S² is well over S(S + 1), the determinant mixes several spin states, and its spin needn't be the true ground state's. Other methods' spins are given where their lowest configuration's differs. A dipole is positive if the second atom's end is. The next configuration's energy is over the lowest's, and is given only where one that was run lies within 1 eV. It has to differ in its numbers of σ, π, δ or φ electrons, or of doubly filled orbitals.", "values": [{"distance_Å": 0.35, "screening": 0.0945, "electrons": "34 σ, 39 π, 16 δ, 4 φ", "spin": 1, "S²": 0.77, "highest_filled_level_eV": -3.57, "dipole_D": -3.42, "next_configuration_eV": 0.58, "starts_tried": 14}, {"distance_Å": 0.4, "screening": 0.0739, "electrons": "35 σ, 38 π, 16 δ, 4 φ", "spin": 3, "S²": 3.76, "highest_filled_level_eV": -3.93, "dipole_D": -1.47, "next_configuration_eV": 0.67, "starts_tried": 16}, {"distance_Å": 0.45, "screening": 0.0593, "electrons": "36 σ, 37 π, 16 δ, 4 φ", "spin": 1, "S²": 0.75, "highest_filled_level_eV": -3.44, "dipole_D": -0.7, "starts_tried": 18}, {"distance_Å": 0.5, "screening": 0.0487, "electrons": "36 σ, 37 π, 16 δ, 4 φ", "spin": 1, "S²": 0.76, "highest_filled_level_eV": -3.96, "dipole_D": -1.13, "spin_in_other_methods": {"Hartree–Fock": 3}, "next_configuration_eV": 0.09, "starts_tried": 23}, {"distance_Å": 0.6, "screening": 0.0341, "electrons": "36 σ, 40 π, 17 δ", "spin": 1, "S²": 1.9, "highest_filled_level_eV": -4.21, "dipole_D": -1.19, "spin_in_other_methods": {"PBE0": 3, "Hartree–Fock": 3, "MP2": 3}, "starts_tried": 22}, {"distance_Å": 0.7, "screening": 0.0236, "electrons": "37 σ, 40 π, 16 δ", "spin": 1, "S²": 0.76, "highest_filled_level_eV": -2.79, "dipole_D": 0.47, "next_configuration_eV": 0.28, "starts_tried": 13}, {"distance_Å": 0.8, "screening": 0.0164, "electrons": "37 σ, 40 π, 16 δ", "spin": 1, "S²": 0.76, "highest_filled_level_eV": -2.68, "dipole_D": 0.56, "starts_tried": 10}, {"distance_Å": 0.9, "screening": 0.012, "electrons": "37 σ, 40 π, 16 δ", "spin": 1, "S²": 0.76, "highest_filled_level_eV": -2.58, "dipole_D": 0.88, "starts_tried": 11}, {"distance_Å": 1.0, "screening": 0.00901, "electrons": "37 σ, 40 π, 16 δ", "spin": 1, "S²": 0.76, "highest_filled_level_eV": -2.57, "dipole_D": 1.31, "next_configuration_eV": 0.78, "starts_tried": 14}, {"distance_Å": 1.1, "screening": 0.00693, "electrons": "37 σ, 40 π, 16 δ", "spin": 1, "S²": 0.76, "highest_filled_level_eV": -2.69, "dipole_D": 1.69, "next_configuration_eV": 0.49, "starts_tried": 16}, {"distance_Å": 1.2, "screening": 0.00537, "electrons": "37 σ, 40 π, 16 δ", "spin": 1, "S²": 0.76, "highest_filled_level_eV": -2.49, "dipole_D": 1.5, "spin_in_other_methods": {"Hartree–Fock": 5}, "next_configuration_eV": 0.09, "starts_tried": 20}, {"distance_Å": 1.3, "screening": 0.00415, "electrons": "38 σ, 40 π, 15 δ", "spin": 1, "S²": 0.82, "highest_filled_level_eV": -2.59, "dipole_D": 0.59, "spin_in_other_methods": {"Hartree–Fock": 3}, "next_configuration_eV": 0.18, "starts_tried": 22}, {"distance_Å": 1.4, "screening": 0.00321, "electrons": "39 σ, 40 π, 14 δ", "spin": 3, "S²": 3.76, "highest_filled_level_eV": -3.04, "dipole_D": -0.75, "next_configuration_eV": 0.65, "starts_tried": 21}, {"distance_Å": 1.5, "screening": 0.00249, "electrons": "39 σ, 40 π, 14 δ", "spin": 3, "S²": 3.76, "highest_filled_level_eV": -2.63, "dipole_D": -0.6, "spin_in_other_methods": {"LDA": 1, "ωB97M-V": 1, "MP2": 1, "CCSD(T)": 1}, "next_configuration_eV": 0.25, "starts_tried": 21}, {"distance_Å": 1.6, "screening": 0.00194, "electrons": "40 σ, 40 π, 13 δ", "spin": 1, "S²": 0.76, "highest_filled_level_eV": -2.69, "dipole_D": -0.27, "next_configuration_eV": 0.2, "starts_tried": 19}, {"distance_Å": 1.8, "screening": 0.00117, "electrons": "40 σ, 40 π, 13 δ", "spin": 1, "S²": 0.76, "highest_filled_level_eV": -2.16, "dipole_D": 0.3, "next_configuration_eV": 0.29, "starts_tried": 17}, {"distance_Å": 2.0, "screening": 0.000718, "electrons": "40 σ, 40 π, 13 δ", "spin": 1, "S²": 0.76, "highest_filled_level_eV": -1.99, "dipole_D": 0.25, "next_configuration_eV": 0.06, "starts_tried": 18}, {"distance_Å": 2.2, "screening": 0.000438, "electrons": "40 σ, 41 π, 12 δ", "spin": 1, "S²": 0.97, "highest_filled_level_eV": -2.05, "dipole_D": -1.46, "next_configuration_eV": 0.18, "starts_tried": 18}, {"distance_Å": 2.4, "screening": 0.000267, "electrons": "40 σ, 41 π, 12 δ", "spin": 1, "S²": 0.99, "highest_filled_level_eV": -2.2, "dipole_D": -1.5, "next_configuration_eV": 0.39, "starts_tried": 14}, {"distance_Å": 2.6, "screening": 0.000166, "electrons": "40 σ, 41 π, 12 δ", "spin": 1, "S²": 1.0, "highest_filled_level_eV": -2.34, "dipole_D": -1.77, "next_configuration_eV": 0.3, "starts_tried": 18}, {"distance_Å": 2.8, "screening": 0.000106, "electrons": "40 σ, 41 π, 12 δ", "spin": 1, "S²": 1.01, "highest_filled_level_eV": -2.41, "dipole_D": -2.12, "next_configuration_eV": 0.22, "starts_tried": 18}, {"distance_Å": 3.0, "screening": 6.63e-05, "electrons": "40 σ, 41 π, 12 δ", "spin": 1, "S²": 1.01, "highest_filled_level_eV": -2.39, "dipole_D": -2.46, "next_configuration_eV": 0.22, "starts_tried": 18}, {"distance_Å": 3.25, "screening": 3.26e-05, "electrons": "40 σ, 41 π, 12 δ", "spin": 1, "S²": 1.01, "highest_filled_level_eV": -2.27, "dipole_D": -2.89, "next_configuration_eV": 0.29, "starts_tried": 18}, {"distance_Å": 3.5, "screening": 1.02e-05, "electrons": "40 σ, 41 π, 12 δ", "spin": 1, "S²": 1.02, "highest_filled_level_eV": -2.13, "dipole_D": -3.29, "next_configuration_eV": 0.24, "starts_tried": 18}, {"distance_Å": 3.75, "screening": -2.97e-06, "electrons": "40 σ, 41 π, 12 δ", "spin": 1, "S²": 1.03, "highest_filled_level_eV": -1.99, "dipole_D": -3.68, "next_configuration_eV": 0.09, "starts_tried": 18}, {"distance_Å": 4.0, "screening": -1.64e-05, "electrons": "41 σ, 40 π, 12 δ", "spin": 1, "S²": 0.77, "highest_filled_level_eV": -2.33, "dipole_D": -1.53, "next_configuration_eV": 0.07, "starts_tried": 18}]}, "convergence_with_the_basis": [{"distance_Å": 0.5, "r²SCAN_eV": {"double_zeta": 2948.7, "triple_zeta": 2908.5, "quadruple_zeta": 2895.3}, "triple_over_quadruple_in_%": 0.5}, {"distance_Å": 1.0, "r²SCAN_eV": {"double_zeta": 272.9, "triple_zeta": 268.9, "quadruple_zeta": 267.3}, "triple_over_quadruple_in_%": 0.6}, {"distance_Å": 1.6, "r²SCAN_eV": {"double_zeta": 36.55, "triple_zeta": 36.11, "quadruple_zeta": 35.89}, "triple_over_quadruple_in_%": 0.6}, {"distance_Å": 2.4, "r²SCAN_eV": {"double_zeta": 3.412, "triple_zeta": 3.32, "quadruple_zeta": 3.277}, "triple_over_quadruple_in_%": 1.3}], "against_VASP": {"about": "How close VASP's PAW files can come. These are other runs than those above: r²SCAN without spin and with Fermi smearing of 0.3 eV, for the pair and its atoms, so that both codes treat spin and occupations alike. The values are free energies. VASP had its PBE-made files, a cubic box of 11 Å and the stated cutoff. Its error is against PySCF with all electrons, and includes those of its frozen cores, its overlapping spheres, its cutoff and its box, and that of PySCF's basis. The box's reached 3.5% in tests with Cs, at 3 eV. VASP's error is given as a percentage only where the all-electron repulsion is over 3 eV. A null is a run that didn't converge or finish, as VASP's may not where its spheres overlap far.", "values": [{"distance_Å": 1.0, "all_electrons_eV": 269.0, "VASP_eV": {"Rb_pv and Ba_sv at 400 eV": 200.4, "Rb_sv and Ba_sv at 400 eV": 158.7, "Rb_sv_GW and Ba_sv_GW at 900 eV": 259.5}, "error_in_%": {"Rb_pv and Ba_sv at 400 eV": -25.5, "Rb_sv and Ba_sv at 400 eV": -41.0, "Rb_sv_GW and Ba_sv_GW at 900 eV": -3.5}}, {"distance_Å": 1.1, "all_electrons_eV": 188.0, "VASP_eV": {"Rb_pv and Ba_sv at 400 eV": 149.1, "Rb_sv and Ba_sv at 400 eV": 130.7, "Rb_sv_GW and Ba_sv_GW at 900 eV": 188.7}, "error_in_%": {"Rb_pv and Ba_sv at 400 eV": -20.7, "Rb_sv and Ba_sv at 400 eV": -30.5, "Rb_sv_GW and Ba_sv_GW at 900 eV": 0.4}}, {"distance_Å": 1.2, "all_electrons_eV": 133.5, "VASP_eV": {"Rb_pv and Ba_sv at 400 eV": 114.2, "Rb_sv and Ba_sv at 400 eV": 112.7, "Rb_sv_GW and Ba_sv_GW at 900 eV": 135.3}, "error_in_%": {"Rb_pv and Ba_sv at 400 eV": -14.4, "Rb_sv and Ba_sv at 400 eV": -15.6, "Rb_sv_GW and Ba_sv_GW at 900 eV": 1.4}}, {"distance_Å": 1.3, "all_electrons_eV": 95.35, "VASP_eV": {"Rb_pv and Ba_sv at 400 eV": 90.04, "Rb_sv and Ba_sv at 400 eV": 96.27, "Rb_sv_GW and Ba_sv_GW at 900 eV": 97.44}, "error_in_%": {"Rb_pv and Ba_sv at 400 eV": -5.6, "Rb_sv and Ba_sv at 400 eV": 1.0, "Rb_sv_GW and Ba_sv_GW at 900 eV": 2.2}}, {"distance_Å": 1.4, "all_electrons_eV": 68.87, "VASP_eV": {"Rb_pv and Ba_sv at 400 eV": 71.48, "Rb_sv and Ba_sv at 400 eV": 75.1, "Rb_sv_GW and Ba_sv_GW at 900 eV": 70.72}, "error_in_%": {"Rb_pv and Ba_sv at 400 eV": 3.8, "Rb_sv and Ba_sv at 400 eV": 9.1, "Rb_sv_GW and Ba_sv_GW at 900 eV": 2.7}}, {"distance_Å": 1.5, "all_electrons_eV": 49.82, "VASP_eV": {"Rb_pv and Ba_sv at 400 eV": 55.28, "Rb_sv and Ba_sv at 400 eV": 55.99, "Rb_sv_GW and Ba_sv_GW at 900 eV": 51.19}, "error_in_%": {"Rb_pv and Ba_sv at 400 eV": 11.0, "Rb_sv and Ba_sv at 400 eV": 12.4, "Rb_sv_GW and Ba_sv_GW at 900 eV": 2.7}}, {"distance_Å": 1.6, "all_electrons_eV": 36.12, "VASP_eV": {"Rb_pv and Ba_sv at 400 eV": 41.85, "Rb_sv and Ba_sv at 400 eV": 41.1, "Rb_sv_GW and Ba_sv_GW at 900 eV": 36.96}, "error_in_%": {"Rb_pv and Ba_sv at 400 eV": 15.9, "Rb_sv and Ba_sv at 400 eV": 13.8, "Rb_sv_GW and Ba_sv_GW at 900 eV": 2.3}}, {"distance_Å": 1.8, "all_electrons_eV": 19.34, "VASP_eV": {"Rb_pv and Ba_sv at 400 eV": 23.35, "Rb_sv and Ba_sv at 400 eV": 21.87, "Rb_sv_GW and Ba_sv_GW at 900 eV": 19.56}, "error_in_%": {"Rb_pv and Ba_sv at 400 eV": 20.7, "Rb_sv and Ba_sv at 400 eV": 13.1, "Rb_sv_GW and Ba_sv_GW at 900 eV": 1.2}}, {"distance_Å": 2.0, "all_electrons_eV": 10.54, "VASP_eV": {"Rb_pv and Ba_sv at 400 eV": 12.81, "Rb_sv and Ba_sv at 400 eV": 11.71, "Rb_sv_GW and Ba_sv_GW at 900 eV": 10.62}, "error_in_%": {"Rb_pv and Ba_sv at 400 eV": 21.5, "Rb_sv and Ba_sv at 400 eV": 11.0, "Rb_sv_GW and Ba_sv_GW at 900 eV": 0.7}}, {"distance_Å": 2.2, "all_electrons_eV": 5.83, "VASP_eV": {"Rb_pv and Ba_sv at 400 eV": 7.023, "Rb_sv and Ba_sv at 400 eV": 6.367, "Rb_sv_GW and Ba_sv_GW at 900 eV": 5.885}, "error_in_%": {"Rb_pv and Ba_sv at 400 eV": 20.5, "Rb_sv and Ba_sv at 400 eV": 9.2, "Rb_sv_GW and Ba_sv_GW at 900 eV": 1.0}}, {"distance_Å": 2.4, "all_electrons_eV": 3.288, "VASP_eV": {"Rb_pv and Ba_sv at 400 eV": 3.89, "Rb_sv and Ba_sv at 400 eV": 3.545, "Rb_sv_GW and Ba_sv_GW at 900 eV": 3.336}, "error_in_%": {"Rb_pv and Ba_sv at 400 eV": 18.3, "Rb_sv and Ba_sv at 400 eV": 7.8, "Rb_sv_GW and Ba_sv_GW at 900 eV": 1.5}}]}, "notes_on_the_results": {"doubts": ["At 0.5 Å a coupled-cluster amplitude is over 0.25, so one determinant describes the pair poorly, and MP2 and CCSD(T) are less sure there."]}, "run_times": ["a free atom's levels in PySCF, in r²SCAN and then Hartree–Fock, to choose its frozen core, 2 runs (1 atoms): 5 to 6 s each on 16 vCPUs (AMD EPYC).", "all-electron runs of a free atom in PySCF: a search of its configurations in r²SCAN, and then LDA, PBE0, ωB97M-V, Hartree–Fock, MP2 and CCSD(T), 2 runs (1 atoms): 30 to 113 s each on 16 vCPUs (AMD EPYC).", "all-electron runs of the pair at each distance in PySCF: a search of its configurations in r²SCAN, and then LDA, PBE0, ωB97M-V, Hartree–Fock, MP2 and CCSD(T) (2 atoms): 9,114 s on 32 vCPUs (AMD EPYC).", "a search of the pair's configurations, in all-electron Hartree–Fock in PySCF (2 atoms): 7,228 s on 16 vCPUs (AMD EPYC).", "all-electron r²SCAN single points without spin in PySCF, of the pair and its atoms (2 atoms): 194 s on 16 vCPUs (Intel Xeon)."]}